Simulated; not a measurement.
{"formula": "HfCo2", "space_group": "R3m", "property": "relaxed structure and ground state", "method": {"name": "r²SCAN0", "program": "dft", "in_general": "The crystal is relaxed with density functional theory in a plane-wave PAW code, using r²SCAN0, a hybrid of r²SCAN with a quarter of exact exchange, with spin. DFT starts from a learned potential's guess (PET-MAD or PET-OMat) where that lies near the starting structure, and from the starting structure too where the guess goes far. A few collinear magnetic orders are tried wherever a moment survives, and the relaxation keeps the starting symmetry unless such an order lowers it. All this is at 0 K, for perfectly ordered crystals, without zero-point energy, spin–orbit coupling, a Hubbard U or long-range dispersion forces. Here r²SCAN relaxes each crystal first and searches its magnetic orders. r²SCAN0 then relaxes it again on a coarser k-mesh, and its energy is corrected to the usual mesh by the change that r²SCAN shows between the two. In HSE06, where we tested it, that leaves an error of about 2 meV per atom in an insulator, and up to 20 in a metal. Where both functionals give a crystal no moments and a gap of over 0.15 eV, and r²SCAN shows that the coarser mesh displaces its structure, that is corrected in the same way.", "caveats": ["In a magnetic alloy or element, r²SCAN0 has several states of the d orbitals, and one of lower symmetry may lie below this one. In our tests in HSE06 one did in four of eight such metals, by 0.04 to 0.21 eV per atom. Opposed spins can themselves lower the symmetry and reach such a state, so the difference between the two orders may be off by as much.", "The hcp Co that was compared keeps the crystal's symmetry. In our tests in HSE06, a state of its d orbitals with lower symmetry lay up to 0.11 eV per atom below that, though still above fcc Co."]}, "notes": ["In a magnetic alloy or element, r²SCAN0 has several states of the d orbitals, and one of lower symmetry may lie below this one. In our tests in HSE06 one did in four of eight such metals, by 0.04 to 0.21 eV per atom. Opposed spins can themselves lower the symmetry and reach such a state, so the difference between the two orders may be off by as much.", "r²SCAN0 began from r²SCAN's result, and ran on a coarser k-mesh. Its energy is corrected to the usual mesh by the change that r²SCAN shows between the two, which in a metal leaves it uncertain by 5 to 20 meV per atom.", "The hcp Co that was compared keeps the crystal's symmetry. In our tests in HSE06, a state of its d orbitals with lower symmetry lay up to 0.11 eV per atom below that, though still above fcc Co."], "structure": {"cell": {"a": 4.811, "c": 13.603}, "sites": [["Hf", "3a", 0, 0, 0], ["Hf", "3a", 0, 0, 0.2255], ["Co", "3a", 0, 0, 0.6117], ["Co", "9b", 0.1676, 0.8324, 0.4449]], "relaxed_in": "r²SCAN0", "starting_structure": "a measured one from the Crystallography Open Database", "before_relaxation": {"space_group": "Fd-3m", "origin_choice": 2, "cell": {"a": 6.898}, "sites": [["Hf", "8a", 0.125, 0.125, 0.125], ["Co", "16d", 0.5, 0.5, 0.5]]}}, "values": {"volume_Å3_per_atom": 15.15, "density_g_per_cm3": 10.83, "formation_energy_eV_per_atom": -0.221, "band_gap_eV": 0.0, "magnetic_order": "antiferromagnetic", "net_spin_moment_μB_per_formula_unit": 0.0, "largest_atomic_spin_moment_μB": 2.11}, "measured": ["The calculation began from the structure of COD 1524140 (Buschow et al., Journal of the Less-Common Metals 59, 61, 1978)."], "notes_on_the_results": {"notes": ["Relaxed HfCo₂: space group R3m, which is within 0.1 Å of space group R-3m, 6 atoms in the primitive cell, 15.15 Å³ per atom, 10.83 g/cm³", "The crystal began in space group Fd-3m with 6 atoms in the primitive cell, and lost some of that symmetry.", "Neighbours: Hf1 has 12 Co (6 at 2.84, 3 at 2.88 and 3 at 3.32 Å) and 4 Hf (1 at 3.07 and 3 at 3.14 Å). Hf2 has 12 Co (6 at 2.86, 3 at 2.87 and 3 at 3.29 Å) and 4 Hf (1 at 3.07 and 3 at 3.14 Å). Co1 has 6 Co (3 at 2.65 and 3 at 2.66 Å) and 6 Hf (3 at 2.87 and 3 at 2.88 Å) [icosahedron]. Co2 has 6 Co at 2.39 to 2.66 Å and 6 Hf (4 at 2.84 to 2.86 and 2 at 3.29 to 3.32 Å) [icosahedron].", "Formation energy: −0.221 eV per atom, from hcp Hf (space group P6_3/mmc) and hcp Co (space group P6_3/mmc, antiferromagnetic in the lowest state that our search found in r²SCAN0, unlike the real metal).", "Magnetism: antiferromagnetic, with no net moment. Spins are parallel out to 2.42 Å, and opposed in half of the Co1–Co2 pairs at 2.66 Å. The spins form (001) layers 2.3 Å apart, two up and two down. The moments within atomic spheres, whose radii are about 0.4 of each atom's shortest bond and so grow with it, are Hf2 ±0.09, Hf1 ±0.49, Co2 ±2.11, Co1 ±1.96 μB. r²SCAN searched the magnetic orders from six collinear starts, and its best with opposed spins was then relaxed in r²SCAN0, as were parallel spins. In r²SCAN0 it lies 146 meV per Co below them, give or take 30 on these k-meshes. In r²SCAN itself, the best order with opposed spins lies 70 meV per Co above parallel spins.", "r²SCAN had relaxed the crystal to 13.63 Å³ per atom.", "Band gap (r²SCAN0): none, so it is a metal."]}, "run_times": {"this_calculation": ["r²SCAN single point, 14 runs: from 4 s (6 atoms, 7×7×7 k-mesh, light settings) to 33 s (12 atoms, 256 k-points, spin-polarised, light settings) on 4 vCPUs (AMD EPYC), summing to 3.6 min.", "r²SCAN single point, 2 runs (12 atoms, 500 k-points, spin-polarised): 18 to 22 s each on 16 vCPUs (AMD EPYC).", "r²SCAN relaxation (6 atoms, 8×8×8 k-mesh, spin-polarised, 5 steps): 13 s on 4 vCPUs (AMD EPYC).", "r²SCAN relaxation, 3 runs (spin-polarised): from 9 s (6 atoms, 8×8×8 k-mesh, 2 steps) to 32 s (12 atoms, 256 k-points, 8 steps) on 16 vCPUs, summing to 69 s.", "r²SCAN0 single point, 4 runs (6 atoms, 6×6×6 k-mesh, spin-polarised): 2.8 to 3.9 min each on 16 vCPUs, summing to 13 min.", "r²SCAN0 single point, 2 runs (12 atoms, 108 k-points, spin-polarised): 8.2 to 24 min each on 32 vCPUs (AMD EPYC).", "r²SCAN0 relaxation (6 atoms, 6×6×6 k-mesh, spin-polarised, 4 steps): 3.4 min on 16 vCPUs (AMD EPYC).", "r²SCAN0 relaxation, 2 runs (12 atoms, spin-polarised): 34 min (75 k-points, 5 steps) and 58 min (108 k-points, 11 steps) on 32 vCPUs (Intel Xeon).", "Together these used 71 vCPU-hours."]}}